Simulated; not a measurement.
{"formula": "Ag2HgI4", "space_group": "I-4", "property": "Seebeck coefficient against doping and temperature", "of": {"carriers": "electrons"}, "method": {"name": "Boltzmann equation at a constant relaxation time, on HSE06's bands with spin–orbit coupling, as our own script fitted them to its levels and r²SCAN's", "program": "The DFT code and BoltzTraP2 26.3.1", "known_error": "In our only tests with gaps over 1 eV in r²SCAN, on three oxides and TiCoSb, whose gaps reach 2.2 eV, it fell short of all 14 measured coefficients, typically by a third."}, "notes": ["BoltzTraP2 interpolated the bands from 100 k-points that symmetry leaves distinct, and misses further points near the edges by about 1 meV.", "Each mass is that of one parabolic band with as many electrons and the same conductivity or Seebeck coefficient.", "The values without an axis are for grains of all orientations side by side.", "While one sign of carrier conducts, the coefficient depends on how the relaxation time changes with energy, and not on its length. The second set of values has scattering in proportion to the density of states, which in doped crystals missed measurements by more, nearly always falling short, and sometimes had the wrong sign.", "Doping only moves the Fermi level in the static crystal's bands, which is crude at 10²¹ per cm³. Phonon drag and polarons are left out, and whether the crystal can be so doped or so heated isn't calculated.", "The remaining notes are on the crystal's structure and ground state.", "r²SCAN+rVV10 puts Cu's and Ag's filled d levels too high, so such a compound's gap is typically 1 to 2 eV too narrow, and can close.", "With spin–orbit coupling a gap in r²SCAN+rVV10 is usually too narrow, so it needn't be nearer the real one than the gap without."], "caution": "Some of these results are doubtful; see the notes after them.", "values": {"net_doping_per_cm3": [1e+18, 1e+19, 1e+20, 1e+21], "seebeck_coefficient_microvolt_per_K": {"300 K": [-322, -143, -41, null], "600 K": [-417, -227, -91, null], "900 K": [-488, -295, -143, -66]}, "seebeck_coefficient_with_scattering_by_density_of_states_microvolt_per_K": {"300 K": [-270, -99, -8, null], "600 K": [-356, -167, -21, null], "900 K": [-411, -217, -49, 61]}, "seebeck_coefficient_by_axis_microvolt_per_K": {"a": {"300 K": [-323, -144, -42, null], "600 K": [-418, -228, -95, null], "900 K": [-493, -300, -151, -78]}, "c": {"300 K": [-321, -142, -39, null], "600 K": [-414, -224, -82, null], "900 K": [-478, -284, -123, -16]}}, "conductivity_over_relaxation_time_1e18_per_ohm_m_s": {"300 K": [0.1, 0.96, 7.3, null], "600 K": [0.09, 0.87, 6.7, null], "900 K": [0.075, 0.73, 5.7, 25]}, "conductivity_over_relaxation_time_by_axis_1e18_per_ohm_m_s": {"a": {"300 K": [0.1, 0.99, 7.6, null], "600 K": [0.093, 0.9, 7.1, null], "900 K": [0.078, 0.76, 6.1, 30]}, "c": {"300 K": [0.095, 0.9, 6.6, null], "600 K": [0.084, 0.81, 6.0, null], "900 K": [0.068, 0.66, 4.9, 14]}}, "fermi_level_above_the_conduction_band_bottom_eV": {"300 K": [-0.03, 0.05, 0.25, null], "600 K": [-0.12, 0.01, 0.23, null], "900 K": [-0.24, -0.06, 0.18, 0.48]}, "conductivity_mass_in_electron_masses": {"300 K": [0.28, 0.29, 0.39, null], "600 K": [0.31, 0.32, 0.42, null], "900 K": [0.38, 0.39, 0.49, 1.1]}, "seebeck_mass_in_electron_masses": {"300 K": [0.26, 0.27, 0.3, null], "600 K": [0.28, 0.28, 0.35, null], "900 K": [0.32, 0.33, 0.41, 0.75]}, "highest_power_factor_over_relaxation_time_1e10_W_per_m_K2_s": {"300 K": 3.2, "600 K": 8.8, "900 K": 14}, "doping_at_that_power_factor_per_cm3": {"300 K": 5e+20, "600 K": 5e+20, "900 K": 4e+20}, "seebeck_coefficient_at_that_power_factor_microvolt_per_K": {"300 K": -39, "600 K": -67, "900 K": -95}, "with_a_coefficient_of_at_least_100_microvolt_per_K": {"highest_power_factor_over_relaxation_time_1e10_W_per_m_K2_s": {"300 K": 2.0, "600 K": 5.5, "900 K": 14}, "doping_at_that_power_factor_per_cm3": {"300 K": 1e+19, "600 K": 4e+19, "900 K": 4e+20}, "seebeck_coefficient_at_that_power_factor_microvolt_per_K": {"300 K": -138, "600 K": -126, "900 K": -101}}, "gap_of_these_bands_eV": 1.91}, "structure": {"cell": {"a": 6.344, "c": 12.636}, "sites": [["Ag", "2a", 0, 0, 0], ["Ag", "2c", 0, 0.5, 0.25], ["Hg", "2b", 0, 0, 0.5], ["I", "8g", 0.23, 0.2703, 0.635]], "relaxed_in": "r²SCAN+rVV10", "starting_structure": "a measured one from the Crystallography Open Database"}, "ground_state": {"method": "r²SCAN+rVV10", "program": "dft", "energy_above_hull_meV_per_atom": 5, "magnetic_order": "none"}, "notes_on_the_results": {"notes": ["The bands are r²SCAN's, corrected by a fit to HSE06's own levels at 35 k-points. Near the edges the fit misses a point that is left out of it by about 2 meV, on average.", "The bands have a gap of 1.91 eV, against a gap of 1.34 eV in r²SCAN with spin–orbit coupling.", "Within 0.3 eV of their bottom, the conduction bands have minima at Γ (one valley).", "A null Seebeck coefficient at one doping is where the Fermi level would lie over 0.5 eV beyond the gap, which wasn't calculated.", "The highest power factor is sought among the dopings of 10¹⁷ to 10²¹ per cm³ that give the coefficient the carriers' own sign, and leave the Fermi level within 0.5 eV of the gap. At 300, 600 and 900 K its coefficient is under 100 μV/K in size, so the carriers' own conduction of heat would leave a poor thermoelectric."]}, "run_times": {"this_property": ["r²SCAN single point, 2 runs (7 atoms): 9 s (36 k-points) and 15 s (144 k-points) on 4 vCPUs (AMD EPYC).", "r²SCAN single point with band energies, 2 runs (7 atoms, 36 k-points): 9 s (bands at 3 k-points) and 19 s (bands at 49 k-points) on 4 vCPUs (AMD EPYC).", "r²SCAN+SOC single point with band energies, 3 runs (7 atoms, 36 k-points): from 18 s (bands at 26 k-points) to 32 s (bands at 65 k-points) on 16 vCPUs (AMD EPYC), summing to 76 s.", "r²SCAN+SOC single point with band energies (7 atoms, 36 k-points, bands at 5 k-points): 26 s on 4 vCPUs (AMD EPYC).", "Gaussian-process model of a hybrid's correction to the bands, 3 runs: 1 to 2 s each on 4 vCPUs (AMD EPYC), summing to 4 s.", "HSE06+SOC single point with band energies, 2 runs (7 atoms, 16 k-points, light settings): 82 s (bands at 12 k-points) and 2.1 min (bands at 18 k-points) on 16 vCPUs (AMD EPYC).", "BoltzTraP2, band interpolation and Boltzmann transport (7 atoms, 12 bands, 100 irreducible k-points): 4 s on 4 vCPUs (AMD EPYC).", "BoltzTraP2, band interpolation and search for valleys (7 atoms, 12 bands, 100 irreducible k-points): 2 s on 4 vCPUs (AMD EPYC).", "Together these used 82 vCPU-minutes."]}}